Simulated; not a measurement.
{"formula": "ScSe", "space_group": "Fm-3m", "property": "core-level binding energy in X-ray photoemission", "of": {"line": "Se 3d5/2"}, "method": {"name": "HSE06 without the valence electrons' spin–orbit coupling, with a core electron lifted to the Fermi level on one atom in a supercell of 32 atoms, and the valence electrons relaxed (ΔSCF)", "program": "dft", "known_error": "In our tests without moments, this calculation in HSE06 put 15 measured lines of elements past Ti too low by 0.4 to 2.8 eV, so only differences between one element's crystals should be set against measurements."}, "notes": ["The energies are the calculation's own, with no measured line to set their scale. In the supercell, the DFT code's search for a lower state of the electrons was off. Satellites, vibrations and surfaces are left out.", "The remaining notes are on the crystal's structure and ground state.", "A real form can lie above another if it is made at high pressure or temperature. DFT can also misrank two forms, as r²SCAN puts rutile above anatase, and hcp Co above bcc."], "caution": "The crystal's structure or ground state is in some doubt; see the notes after the results.", "values": {"binding_energy_from_the_fermi_level_eV": 55.11, "counted_from": "the Fermi level"}, "structure": {"cell": {"a": 5.46}, "sites": [["Sc", "4a", 0, 0, 0], ["Se", "4b", 0.5, 0.5, 0.5]], "relaxed_in": "r²SCAN", "starting_structure": "a measured one from the Crystallography Open Database"}, "ground_state": {"method": "r²SCAN", "program": "dft", "energy_above_hull_meV_per_atom": 33, "magnetic_order": "none"}, "notes_on_the_results": {"notes": ["The same calculation in plain r²SCAN gives 55.97 eV. Part of that difference is the core's own, and alike in all of the element's crystals.", "The remaining notes are on the crystal's structure and ground state.", "The crystal lies 33 meV per atom above another structure of this formula, one built by analogy with a form of ScTe, in space group P6_3/mmc."]}, "run_times": {"this_property": ["HSE06 single point (2 atoms, 8×8×8 k-mesh): 7 s on 16 vCPUs (AMD EPYC).", "HSE06 ΔSCF core-level binding energy from a ground state and a spin-polarised core-hole run (32 atoms, 32 k-points): 20 min on 16 vCPUs (AMD EPYC).", "r²SCAN single point (2 atoms, 8×8×8 k-mesh): 1 s on 4 vCPUs (AMD EPYC).", "r²SCAN ΔSCF core-level binding energy from a ground state and a spin-polarised core-hole run (32 atoms, 32 k-points): 32 s on 16 vCPUs (AMD EPYC).", "Together these used 5.6 vCPU-hours."]}}